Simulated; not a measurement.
{"formula": "ZnTe", "crystal": "ZnTe", "space_group": "F-43m", "property": "how much a point defect lowers the lattice thermal conductivity", "of": {"defect": "Ga on Zn's site", "site": "4a (0, 0, 0)", "charge": 1, "unpaired_electrons": 0, "guest's_distance_from_that_site_in_r²SCAN_Å": 0.0, "masses_amu": {"Ga": 69.7, "Zn": 65.4}, "1e20_per_cm3_as_percent_of_the_atoms": 0.29}, "series": ["Defects on Zn's site in ZnTe, at a charge of +1, as scatterers of heat", "Ga on Zn's site in ZnTe, at each charge, as a scatterer of heat", "Ga on Zn's site in different crystals, at a charge of +1, as a scatterer of heat"], "method": {"programs": "VASP 6.6.1 for the forces, phono3py 4.13 for three-phonon scattering and the Boltzmann equation, FourPhonon 1.3 for four-phonon scattering, and our own scripts for the sum over the three lowest branches, isotope scattering (by Tamura's formula), relaxations, force constants and T-matrix", "steps": ["The defect's spin and starting structure were taken from a separate search of ours in VASP, among several structures.", "It was relaxed in r²SCAN in supercells of 64 and 216 sites, and from r²SCAN's structure in HSE06 and in PBEsol in 64, each at that method's own lattice constants, in a uniform background charge. Since one k-point can distort a defect in the small supercell, r²SCAN relaxed it there with 4 symmetric ones, and the force that one alone then leaves was taken out of the other two methods' relaxations. Its distances and stretching constants are given for the large supercell in r²SCAN, and for the small one in the other two.", "In each of those, force constants were calculated for the guest and its first neighbours, and for any far-moved or spin-bearing atoms and their neighbours, by moves of ±0.02 Å, with symmetry used for equivalent atoms. In r²SCAN's small supercell that was done for the nearest 17 atoms, out to about the second neighbours, and every method takes the outer ones' part from there. HSE06 and PBEsol take the change from the small supercell to the large one from r²SCAN. Further out, to about 12 Å, the change in the force constants comes from the defect's strain and the pure crystal's third-order constants.", "Each phonon's rate of scattering is the T-matrix's, which holds to all orders for one defect in an endless crystal (after Mingo and others, 2010). It's averaged over the defect's orientations, multiplied by the concentration, and added to the phonon's other rates. A rate that is given for a frequency is a weighted mean over the phonons within about 12% of it, each scaled to it as the fourth power (or within about 20% and as the square, for the pure crystal's). So near a sharp resonance it can be far from the rate at that very frequency. Mass and bonds interfere, so their separate parts don't add up to the whole. A resonance here is a frequency at which one scattering channel's phase shift rises through an odd multiple of π/2, where that channel scatters as strongly as it can. It may be sharp or very broad, and is counted only if the shift goes on by at least 0.1π before it falls back. The shifts are found with the crystal's spectrum smoothed over about 0.2% of its highest frequency, so a resonance that needs a sharper feature of that spectrum, such as a flat band's edge, isn't counted. In 200 tests on coarser grids of frequencies and wavevectors, 96% gave the same result within 3%. In the others the lowest resonance moved by up to 60%, or was found on only one grid.", "The pure crystal was relaxed in each method, at 0 K and with no thermal expansion. HSE06's was relaxed in r²SCAN with the hybrid's change in the forces and stress added, as found in a supercell of 64 atoms.", "Its harmonic force constants come from moving each atom by ±0.02 Å, in r²SCAN in a supercell of 216 atoms. HSE06's and PBEsol's are those, plus the method's own difference from r²SCAN in 64 atoms. Each supercell has one k-point, away from Γ, and a cutoff of 420 eV. The dipoles' long-range part has VASP's Born charges in PBEsol, and the electronic permittivity in r²SCAN from our DFT code. It's multiplied by 1.06 in HSE06 and 0.84 in PBEsol, as fitted to their distant force constants.", "Its third- and fourth-order constants were fitted to the forces in small, randomly shaken supercells, in r²SCAN and in PBEsol. HSE06 has no fit of its own. It takes r²SCAN's, with the third order multiplied by 0.99, the ratio of the two methods' cubic forces in one shaken supercell.", "The conductivity is the lattice's alone, with three-phonon, four-phonon and natural isotope scattering, and is a mean over directions unless one is named. Relaxation times were summed over a mesh of 29,791 wavevectors, except in the three lowest branches, which our own script summed over 6,000 distinct ones that crowd towards Γ. There the three- and four-phonon rates are interpolated, with the three-phonon ones near Γ calculated on meshes two and four times as fine. For longer waves than were calculated, both are taken to fall as the square of the frequency. What the full solution of the Boltzmann equation adds to the relaxation times' result was taken from a mesh of 9,261 wavevectors, and the tunnelling between branches was added."], "known_error": "This method missed our pass mark against measurements at 300 K. For 11 impurities that give few free carriers, r²SCAN's added thermal resistivity is typically off by a factor of 1.6, either way, where the mark was 1.5. The worst three are off by 2.5 to 3, and the conductivity itself typically by 22%. Of 21 pairs of their samples that differ clearly, 15 are in the right order. A twelfth impurity gave no result. It's much worse for dopants that give free carriers. For five in Si, 3C-SiC and GaN, the measured added resistivity is typically four times r²SCAN's, and can be far more, probably because the carriers' own scattering is left out. So these values aren't those of a crystal with that many free carriers. The change in the force constants is cut off beyond the nearest atoms, in every method alike. Against r²SCAN's own forces for a frozen sound wave, on ten dopants, that put the bonds' part of the scattering off by about 10% in the middle of the acoustic band, and by a typical factor of 1.5 (2.7 at worst) at the lowest frequencies tested, either way. Against published calculations of 12 defects, r²SCAN's added resistivity is within 40% for nine. For three shallow dopants it's about two to four times smaller than theirs, which we haven't explained."}, "results": {"r²SCAN": {"mean_conductivity_at_300_K_without_free_carriers_W_per_m_K": {"pure": 18.3, "1e17 per cm³": 18.3, "1e18 per cm³": 18.2, "1e19 per cm³": 18.1, "1e20 per cm³": 17.3, "1e21 per cm³": 12.7}, "defects_per_cm3_that_lower_it_by": {"a tenth": 2.1e+20, "half": "over 1e21"}, "with_1e20_defects_per_cm3": {"fall_at_300_K_percent": 5.3, "added_thermal_resistivity_at_300_K_m_K_per_kW": 3.1, "conductivity_at_300_K_with_part_of_the_scattering_W_per_m_K": {"the change of mass alone": 18.2, "the change of the bonds alone": 17.3}, "other_conductivities_W_per_m_K": {"at 200 K": {"pure": 29.7, "with_defects": 27.2}, "at 400 K": {"pure": 12.8, "with_defects": 12.3}, "at 600 K": {"pure": 7.64, "with_defects": 7.48}, "with boundaries that limit free paths to 20 nm, at 300 K": {"pure": 3.06, "with_defects": 2.93}, "with boundaries that limit free paths to 100 nm, at 300 K": {"pure": 6.65, "with_defects": 6.3}, "with boundaries that limit free paths to 1000 nm, at 300 K": {"pure": 13.0, "with_defects": 12.3}}, "below_which_half_of_the_heat_is_carried_by_relaxation_times_at_300_K": {"frequency_THz": {"pure": 1.0}, "free_path_nm": {"pure": 380}}, "mean_scattering_rates_of_phonons_at_300_K_per_ns": {"0.5 THz": {"by_the_defects": 0.018, "by_their_mass_alone": 0.00011, "by_their_bonds_alone": 0.018, "in_the_pure_crystal": 3.7}, "1 THz": {"by_the_defects": 0.36, "by_their_mass_alone": 0.0032, "by_their_bonds_alone": 0.37, "in_the_pure_crystal": 6.8}, "1.5 THz": {"by_the_defects": 4.8, "by_their_mass_alone": 0.057, "by_their_bonds_alone": 5.0, "in_the_pure_crystal": 49}, "2 THz": {"by_the_defects": 7.5, "by_their_mass_alone": 0.1, "by_their_bonds_alone": 8.5, "in_the_pure_crystal": 67}}}, "lowest_resonance": "none up to 2.9 THz, below which over 90% of the pure crystal's heat is carried", "the_guest's_neighbours": [{"to": "4 Te", "distance_Å": 2.65, "stretching_constant_eV_per_Å2": 4.5}], "Zn's_neighbours_in_the_pure_crystal": [{"to": "4 Te", "distance_Å": 2.65, "stretching_constant_eV_per_Å2": 3.4}], "principal_stiffnesses_against_moving_that_atom_alone_eV_per_Å2": {"Ga": [7.6, 7.6, 7.6], "Zn in the pure crystal": [5.2, 5.2, 5.2]}}, "HSE06": {"mean_conductivity_at_300_K_without_free_carriers_W_per_m_K": {"pure": 17.5, "1e17 per cm³": 17.5, "1e18 per cm³": 17.5, "1e19 per cm³": 17.4, "1e20 per cm³": 16.5, "1e21 per cm³": 11.9}, "defects_per_cm3_that_lower_it_by": {"a tenth": 1.9e+20, "half": "over 1e21"}, "with_1e20_defects_per_cm3": {"fall_at_300_K_percent": 5.7, "added_thermal_resistivity_at_300_K_m_K_per_kW": 3.5, "conductivity_at_300_K_with_part_of_the_scattering_W_per_m_K": {"the change of mass alone": 17.5, "the change of the bonds alone": 16.5}, "other_conductivities_W_per_m_K": {"at 200 K": {"pure": 28.4, "with_defects": 25.9}, "at 400 K": {"pure": 12.2, "with_defects": 11.7}, "at 600 K": {"pure": 7.27, "with_defects": 7.1}, "with boundaries that limit free paths to 20 nm, at 300 K": {"pure": 2.95, "with_defects": 2.82}, "with boundaries that limit free paths to 100 nm, at 300 K": {"pure": 6.41, "with_defects": 6.03}, "with boundaries that limit free paths to 1000 nm, at 300 K": {"pure": 12.5, "with_defects": 11.8}}, "below_which_half_of_the_heat_is_carried_by_relaxation_times_at_300_K": {"frequency_THz": {"pure": 1.0}, "free_path_nm": {"pure": 390}}, "mean_scattering_rates_of_phonons_at_300_K_per_ns": {"0.5 THz": {"by_the_defects": 0.018, "by_their_mass_alone": 0.00011, "by_their_bonds_alone": 0.018, "in_the_pure_crystal": 3.7}, "1 THz": {"by_the_defects": 0.39, "by_their_mass_alone": 0.0033, "by_their_bonds_alone": 0.4, "in_the_pure_crystal": 6.9}, "1.5 THz": {"by_the_defects": 5.5, "by_their_mass_alone": 0.059, "by_their_bonds_alone": 5.7, "in_the_pure_crystal": 51}, "2 THz": {"by_the_defects": 8.8, "by_their_mass_alone": 0.11, "by_their_bonds_alone": 9.9, "in_the_pure_crystal": 69}}}, "lowest_resonance": "none up to 2.8 THz, below which over 90% of the pure crystal's heat is carried", "the_guest's_neighbours": [{"to": "4 Te", "distance_Å": 2.65, "stretching_constant_eV_per_Å2": 4.6}], "Zn's_neighbours_in_the_pure_crystal": [{"to": "4 Te", "distance_Å": 2.66, "stretching_constant_eV_per_Å2": 3.4}], "principal_stiffnesses_against_moving_that_atom_alone_eV_per_Å2": {"Ga": [7.7, 7.7, 7.7], "Zn in the pure crystal": [5.2, 5.2, 5.2]}}, "PBEsol": {"mean_conductivity_at_300_K_without_free_carriers_W_per_m_K": {"pure": 21.6, "1e17 per cm³": 21.6, "1e18 per cm³": 21.6, "1e19 per cm³": 21.5, "1e20 per cm³": 20.5, "1e21 per cm³": 14.9}, "defects_per_cm3_that_lower_it_by": {"a tenth": 2.1e+20, "half": "over 1e21"}, "with_1e20_defects_per_cm3": {"fall_at_300_K_percent": 5.1, "added_thermal_resistivity_at_300_K_m_K_per_kW": 2.5, "conductivity_at_300_K_with_part_of_the_scattering_W_per_m_K": {"the change of mass alone": 21.6, "the change of the bonds alone": 20.5}, "other_conductivities_W_per_m_K": {"at 200 K": {"pure": 36.4, "with_defects": 33.4}, "at 400 K": {"pure": 14.7, "with_defects": 14.2}, "at 600 K": {"pure": 8.43, "with_defects": 8.27}, "with boundaries that limit free paths to 20 nm, at 300 K": {"pure": 2.9, "with_defects": 2.8}, "with boundaries that limit free paths to 100 nm, at 300 K": {"pure": 6.35, "with_defects": 6.07}, "with boundaries that limit free paths to 1000 nm, at 300 K": {"pure": 13.5, "with_defects": 12.9}}, "below_which_half_of_the_heat_is_carried_by_relaxation_times_at_300_K": {"frequency_THz": {"pure": 0.91}, "free_path_nm": {"pure": 560}}, "mean_scattering_rates_of_phonons_at_300_K_per_ns": {"0.5 THz": {"by_the_defects": 0.019, "by_their_mass_alone": 0.00012, "by_their_bonds_alone": 0.019, "in_the_pure_crystal": 3.5}, "1 THz": {"by_the_defects": 0.43, "by_their_mass_alone": 0.004, "by_their_bonds_alone": 0.44, "in_the_pure_crystal": 6.1}, "1.5 THz": {"by_the_defects": 7.6, "by_their_mass_alone": 0.074, "by_their_bonds_alone": 8.0, "in_the_pure_crystal": 62}, "2 THz": {"by_the_defects": 6.2, "by_their_mass_alone": 0.086, "by_their_bonds_alone": 7.0, "in_the_pure_crystal": 83}}}, "lowest_resonance": "none up to 2.5 THz, below which over 90% of the pure crystal's heat is carried", "the_guest's_neighbours": [{"to": "4 Te", "distance_Å": 2.65, "stretching_constant_eV_per_Å2": 4.6}], "Zn's_neighbours_in_the_pure_crystal": [{"to": "4 Te", "distance_Å": 2.63, "stretching_constant_eV_per_Å2": 3.7}], "principal_stiffnesses_against_moving_that_atom_alone_eV_per_Å2": {"Ga": [7.5, 7.5, 7.5], "Zn in the pure crystal": [5.5, 5.5, 5.5]}}}, "agreement": "At 300 K, 1e20 of these defects per cm³ lower the mean conductivity by 5.3% in r²SCAN, 5.7% in HSE06 and 5.1% in PBEsol. So the methods roughly agree on the added resistivity, whose largest value is 1.39 times the smallest. Beside that of the Zn that it replaces, the guest's mean stiffness is 45% higher in r²SCAN, 49% higher in HSE06 and 37% higher in PBEsol. In every method the change of the bonds alone scatters more than that of mass. None of them has a resonance in the range that was searched.", "structure": {"host": {"cell_in_Å": {"r²SCAN": {"a": 6.114}, "HSE06": {"a": 6.138}, "PBEsol": {"a": 6.071}}, "sites_in_r²SCAN": [["Zn", "4a", 0.0, 0.0, 0.0], ["Te", "4c", 0.25, 0.25, 0.25]], "starting_structure": "a measured one from the Crystallography Open Database"}, "the_guest's_place_in_r²SCAN_as_fractions_of_the_cell": [0.0, 0.0, 0.0], "nearby_atoms_in_r²SCAN_in_Å_from_the_guest_with_x_along_a_and_y_in_the_plane_of_a_and_b": [["Ga", 0.0, 0.0, 0.0], ["Te", 1.53, 1.53, 1.53], ["Te", -1.53, -1.53, 1.53], ["Te", -1.53, 1.53, -1.53], ["Te", 1.53, -1.53, -1.53], ["Zn", -3.08, -3.08, -0.04], ["Zn", -3.08, -0.04, -3.08], ["Zn", 0.04, 3.08, -3.08], ["Zn", 3.08, -0.04, 3.08], ["Zn", 0.04, -3.08, 3.08], ["Zn", 3.08, -3.08, 0.04], ["Zn", -0.04, -3.08, -3.08], ["Zn", 3.08, 0.04, -3.08], ["Zn", -3.08, 3.08, 0.04], ["Zn", -3.08, 0.04, 3.08], ["Zn", -0.04, 3.08, 3.08], ["Zn", 3.08, 3.08, -0.04]]}, "notes": {"on all the methods": ["These values are for this defect alone, spread at random, with no clusters or precipitates. The higher concentrations may be far more than the crystal can dissolve.", "A charged defect comes with free carriers or with other defects that balance its charge, and their own scattering is left out, as is any heat that carriers conduct. For a shallow dopant, the free carriers can scatter more than the dopant does.", "The charge's pull on the ions is included only within the supercell. In 16 tests in r²SCAN, carrying it on to 11 Å by Coulomb's law typically raised the added resistivity by about 10% (from −4 to +21%), so it's probably a little low here, unless other charges screen that pull. The rates at the lowest frequencies typically rose by half, and at most nearly threefold, while some others fell. In 56 more tests it moved the lowest resonance by over 10% in about a tenth, and at most by a factor of two.", "Spin–orbit coupling is left out.", "In r²SCAN, the added resistivity at 1e20 per cm³ changes by 0.71% without the finest mesh of wavevectors, by relaxation times, and by 10% if the second neighbours' own force constants come from the strain alone.", "The pure crystal's own force constants and scattering rates were calculated once beforehand, in 942 core-hours, which the runs below leave out.", "VASP prints its BRMIX warning once in a charged cell's first, rough run, since that starts from neutral atoms' density. That one is harmless."]}, "run_times": ["r²SCAN relaxation in VASP, 4 runs (64 to 216 atoms): 364 to 20,083 s each on 32 vCPUs (AMD EPYC, Intel Xeon).", "r²SCAN relaxation in VASP (64 atoms): 1,019 s on 16 vCPUs (AMD EPYC).", "r²SCAN force constants in VASP, 2 runs (64 atoms): 1,326 to 1,732 s each on 16 vCPUs (AMD EPYC, Intel Xeon).", "the change in the force constants, and the supercell's stability, 8 runs: 1 to 2 s each on 4 vCPUs (AMD EPYC, Intel Xeon).", "r²SCAN force constants in VASP, 2 runs (216 atoms): 7,310 to 7,704 s each on 32 vCPUs (AMD EPYC).", "the T-matrix, and the Boltzmann equation in phono3py, 3 runs: 353 to 447 s each on 16 vCPUs (AMD EPYC, Intel Xeon).", "the scattering's phase shifts, for any resonances, 3 runs: 85 to 89 s each on 16 vCPUs (Intel Xeon).", "HSE06 relaxation in VASP (64 atoms): 845 s on 32 vCPUs (AMD EPYC).", "HSE06 force constants in VASP, 2 runs (64 atoms): 1,500 to 1,548 s each on 32 vCPUs (AMD EPYC, Intel Xeon).", "PBEsol relaxation in VASP (64 atoms): 220 s on 16 vCPUs (AMD EPYC).", "PBEsol force constants in VASP (64 atoms): 785 s on 16 vCPUs (Intel Xeon)."]}